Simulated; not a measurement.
{"formula": "CrPaZrO6", "space_group": "P-31c", "property": "magnetocrystalline anisotropy and orbital moments", "method": {"name": "r²SCAN with spin–orbit coupling, in the projected form, self-consistently, without the spins' canting", "program": "dft", "known_error": "On insulators with first-row d³ or high-spin d⁵ ions in our tests, it missed the measured anisotropy by up to 0.35 meV per magnetic atom. On eight of those in the DFT code, second variation missed by up to 0.13 meV, which was half of that crystal's measured value, and gave the wrong sign for one with a tiny anisotropy. r²SCAN has no unique form for spins that can tilt. On 60 random magnets with small cells, in the DFT code but with older PAW data and coarser k-meshes, the spin–orbit part in its multicollinear form, which we trust less, differed from the projected form's by a median of 21%, and had the other sign for 6."}, "notes": ["These values belong to the calculated collinear order, which may well not be the real one, and another order would have others.", "The anisotropy field is 2K/M, the magnetic hardness is √(K/μ₀M²), and the bound on the energy product is for a coercivity as large as that field.", "The anisotropy is for 0 K, and includes the dipolar energy.", "The remaining notes are on the crystal's structure and ground state.", "Few compounds of Pa have been made, so a missing competing phase is likelier than usual.", "In our tests on oxides, the gap in r²SCAN with a U missed measured ones by 0.5 eV on average, and was about as often too wide as too narrow.", "r²SCAN+U can choose the wrong magnetic order, or give one to a crystal that really has none."], "caution": "Some of these results are doubtful; see the notes after them.", "values": {"anisotropy_constant_MJ_per_m3": 0.14, "anisotropy_energy_meV_per_magnetic_atom": 0.097, "easy_axis": "c", "direction_is_clear_of_the_known_error": false, "anisotropy_field_T": 1.1, "magnetic_hardness_parameter": 1.34, "bound_on_the_energy_product_kJ_per_m3": 19, "spin_magnetisation_T": 0.31}, "structure": {"cell": {"a": 5.513, "c": 8.504}, "sites": [["Cr", "2b", 0, 0, 0], ["Pa", "2c", "1/3", "2/3", 0.25], ["Zr", "2d", "2/3", "1/3", 0.25], ["O", "12i", 0.011, 0.3284, 0.6258]], "relaxed_in": "r²SCAN+U (U = 1 eV on Cr)", "starting_structure": "a calculated one from the Alexandria database"}, "ground_state": {"method": "r²SCAN+U", "program": "dft", "energy_above_hull_meV_per_atom": 299, "magnetic_order": "ferromagnetic", "kind_of_order_is_decided_in_this_method": false}, "notes_on_the_results": {"notes": ["The anisotropy is from self-consistent runs with spin–orbit coupling, which is too strong in a 5f shell for second variation. In r²SCAN, without the coupling, the spin moments within atomic spheres are Cr 2.52 μB. This calculation leaves out the U, so its moments and gap differ from the ground state's. Without spin–orbit coupling, and on a rough k-mesh, the gap is about 2.1 eV. With the coupling, the narrowest in the self-consistent runs is 2.06 eV.", "The easy axis comes out as c. Spins at right angles to it, along [1 −1 0], cost 0.097 meV per magnetic atom more, so K = 0.139 MJ/m³. In our tests on insulators semilocal functionals have missed by as much as this K, so which direction is easiest is in some doubt.", "None of our tests against measurement had a 5f shell with so small a moment, or none.", "The dipolar part is summed over the spin density of the run without spin–orbit coupling. It leaves out each atom's field on itself, taking an atom to be all the points that lie nearest to it. With touching spheres as the atoms, it would be +0.012 meV per magnetic atom, in place of +0.007.", "In its projected form, r²SCAN sees the spin density only along the direction that is being tested, so a tilt of the spins away from that direction has no exchange field. Symmetry lets the spins cant when they lie along some of these directions. The projected form leaves out the energy of that canting, which can exceed the whole anisotropy, and reverse its sign.", "The finest k-mesh has 144 points, with a smearing of 0.05 eV. The directions are compared by their free energies at that smearing. The PAW data and the cutoff, of 594 eV, are the defaults of the DFT code.", "The remaining notes are on the crystal's structure and ground state.", "The magnetic order is undecided, since the lowest states are too close to rank with confidence.", "The gap depends on the order: in r²SCAN+U and on the same k-points, another state, with opposed spins and no net moment, has a gap that is 0.20 eV wider."]}, "run_times": {"this_property": ["r²SCAN single point (18 atoms, 48 k-points, spin-polarised): 17 s on 8 vCPUs (Intel Xeon).", "NumPy and SciPy, dipolar sum over the spin density: 14 s on 8 vCPUs (Intel Xeon).", "r²SCAN+SOC single point, 4 runs (18 atoms, non-collinear): from 45 s (48 k-points) to 3.4 min (144 k-points) on 8 vCPUs (Intel Xeon), summing to 7.2 min.", "Together these used 61 vCPU-minutes."]}}